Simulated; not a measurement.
{"material": "amorphous SiO₂/largely crystalline HfO₂ with an oxide layer of 50% Dy and 50% Nb", "family": "dipole layers between amorphous silica and largely crystalline hafnia", "design": {"dopant": "Dy", "codopant": "Nb", "share": 50}, "added_cations_1e14_per_cm2": {"Dy": 3.63, "Nb": 3.63}, "method": "Learned potentials made this structure. NEP89 quenched the two films, and PET-MAD relaxed them, and then, with every mass set to 25 u, melted the middle of the stack at 5000 K, held it at 3200 K for 4.5 ps, cooled it to 1400 K in 9 ps and then to 100 K, and relaxed it. r²SCAN in our DFT code at 500 eV (PAW, Γ point, dipole correction) then relaxed it for up to 12 steps, towards 0.12 eV/Å. Atoms tagged 0 stayed where the potentials put them, and those tagged 2 moved as one body. The undoped stacks' and crystalline oxides' values were calculated beforehand in our DFT code, with the same PAW files. A threshold shift is the vacuum step of a blank, which is the same stack with a layer of HfO₂, less this stack's. The learned potential is poor for open 4f shells, so it melted Y in place of Dy, and only the DFT relaxation tells the two apart. There Dy is trivalent, with its 4f electrons held in the core, so their levels are left out of the gap.", "check_against_measurements": "This method missed its check: for six elements, differences between mean shifts were 0.32 V off, where 0.25 was allowed and predicting no change gives 0.44. That supports a large change's direction, and not its size. The other quantities are unchecked. Measured with Dy alone, in other stacks: about −0.25 V from a 1 nm cap, of which an unknown share reached the interface (Van Elshocht et al., Journal of Vacuum Science and Technology B 27, 209, 2009). No measured shift was compared for Nb.", "limits": "There is no silicon channel, gate metal or fixed charge, and the layer was put at the interface by hand. The potentials have no explicit long-range electrostatics. PET-MAD's energies favour large dipoles more than r²SCAN's do, so it probably exaggerates differences between layers. The slab's free faces can set its gap. The melt's height is fixed by an assumed volume for each oxide, which the added thickness mostly repeats.", "note": "This is one small glass. Its step scatters from glass to glass by 0.6 to 1.2 V, depending on the layer, so only the mean of many is a prediction. A state's shares are as our DFT code divides it among the atoms, and another division would give other shares.", "caution": "Some of these results are doubtful; see the notes after them.", "zero_of_the_shifts": "The blank only adds HfO₂ to HfO₂, which should shift nothing, yet its vacuum step lies 0.26 ± 0.05 V from that of the stack with no layer, for an unknown cause. So the zero of these shifts is unsure by about that much, and those from the blank were mostly more negative than the measured ones.", "threshold_shift_of_all_cells_V": {"mean": -0.308, "standard_error": 0.074, "cells": 126, "mean_from_the_stack_with_no_layer": -0.041}, "r2SCAN": {"vacuum_step_hafnia_less_silica_eV": -1.737, "slab_gap_eV": 3.47, "highest_filled_state_shares": {"O": 0.96, "Si": 0.02, "Hf": 0.01, "Dy": 0.01, "Nb": 0.0}, "lowest_empty_state_shares": {"O": 0.3, "Si": 0.0, "Hf": 0.07, "Dy": 0.0, "Nb": 0.63}, "threshold_shift_V": 0.057, "largest_force_left_eV_per_angstrom": 0.179, "dopants": {"Dy": {"effective_coordination_number": 5.57, "oxygen_bond_angstrom": 2.296, "share_of_its_oxygens_on_Si": 0.3, "share_of_its_oxygens_on_Hf": 0.61}, "Nb": {"effective_coordination_number": 4.25, "oxygen_bond_angstrom": 1.894, "share_of_its_oxygens_on_Si": 0.18, "share_of_its_oxygens_on_Hf": 0.59}}, "Si_O_Si_bridges": 42, "oxygens_on_one_Si": 12, "O_O_bonds": 0}, "structure_from_the_learned_potentials": {"cell_angstrom": [10.5, 10.5, 30.0], "elements": "O O Si O O Si O Si Si O O O Si O O O O O O O O O O Si O O O O O Si Si O Si Si O O O O Si O O O O Si Si O Si Si Si O O Si Si O Si O O O Si O O O Si O Si O O Si O O O Si O O Hf O O O Hf O Hf O O O O O O Hf O O Hf O O O O O Hf O Hf O Hf O Hf O Hf Hf O Hf Hf Hf O Hf O O Hf O O Hf O Hf O Hf O O O O O O O O Hf Hf O Hf O O O O Hf O Hf O O O O O O O O Dy O Dy O Dy O Dy Nb O Nb O Nb Nb O O O O O O", "tags": "101110010000011110111100011001100101111000100010100000101101001000011010121221211211122112111121122211222212222121212122112212211112111222211212111111111111111111111111", "positions_angstrom": [[5.172, 7.962, 10.998], [4.267, 9.809, 9.063], [2.655, 2.854, 10.779], [9.432, 6.719, 10.804], [1.68, 2.491, 12.028], [1.011, 0.326, 7.016], [6.202, 9.382, 7.142], [2.18, 9.308, 12.389], [4.406, 6.244, 7.484], [1.91, 1.123, 5.914], [3.037, 5.492, 7.875], [6.726, 3.792, 5.455], [10.164, 8.204, 6.903], [1.255, 6.624, 10.216], [3.649, 8.776, 12.861], [7.22, 9.48, 11.524], [8.616, 4.146, 11.287], [7.624, 4.59, 7.873], [8.716, 0.5, 13.188], [6.621, 3.711, 13.801], [3.952, 3.595, 11.378], [3.093, 1.45, 10.069], [8.337, 10.475, 8.133], [10.288, 6.881, 9.444], [7.386, 8.302, 9.182], [1.951, 3.815, 9.636], [2.23, 9.642, 10.801], [5.408, 3.419, 7.736], [9.9, 5.67, 8.438], [7.301, 0.354, 12.404], [4.422, 7.443, 12.361], [10.489, 1.35, 7.721], [3.357, 1.663, 6.441], [1.587, 6.597, 11.812], [8.288, 2.269, 6.801], [8.564, 5.632, 13.316], [3.222, 6.336, 12.015], [1.196, 8.023, 12.482], [6.769, 8.107, 10.713], [9.252, 4.658, 5.951], [2.946, 2.609, 7.722], [0.332, 9.541, 6.29], [6.201, 0.384, 13.617], [2.288, 4.052, 8.05], [7.985, 3.82, 6.483], [8.599, 2.178, 9.437], [7.784, 2.912, 10.619], [4.647, 9.438, 7.522], [2.851, 10.455, 9.563], [0.233, 6.815, 6.268], [1.908, 10.267, 8.24], [6.268, 4.406, 8.726], [8.918, 1.454, 8.039], [4.84, 5.424, 6.119], [0.963, 4.673, 14.189], [10.433, 8.205, 8.517], [2.457, 4.008, 14.237], [6.458, 3.707, 10.128], [7.622, 9.087, 7.796], [7.138, 6.619, 11.325], [4.16, 0.255, 6.669], [5.475, 5.844, 8.693], [8.473, 5.751, 11.707], [4.175, 7.852, 7.275], [10.364, 5.351, 6.906], [8.543, 8.26, 6.743], [1.026, 4.237, 7.049], [4.982, 0.75, 14.661], [5.357, 1.529, 16.061], [4.233, 2.712, 5.525], [7.217, 1.732, 11.558], [5.255, 3.833, 6.14], [3.772, 6.828, 18.032], [6.693, 0.852, 24.485], [1.057, 5.985, 20.326], [6.696, 4.352, 24.495], [1.442, 0.85, 24.486], [5.612, 2.353, 18.643], [2.738, 9.592, 24.116], [8.055, 8.106, 20.294], [4.344, 6.46, 19.966], [9.463, 2.6, 22.726], [2.955, 0.331, 20.34], [5.715, 0.656, 20.905], [8.528, 8.455, 14.155], [9.135, 7.852, 24.538], [6.741, 6.098, 22.533], [6.443, 2.71, 20.4], [5.59, 4.612, 20.834], [6.738, 9.602, 22.528], [1.356, 9.647, 20.375], [8.065, 1.423, 20.031], [9.436, 1.116, 17.963], [0.372, 7.836, 20.89], [6.742, 2.608, 22.531], [6.066, 7.652, 16.603], [4.284, 8.456, 16.528], [1.49, 6.096, 22.533], [2.74, 2.596, 24.119], [6.694, 7.853, 24.486], [7.536, 5.852, 20.5], [0.13, 4.296, 20.804], [7.989, 9.598, 24.112], [4.21, 9.594, 22.726], [0.076, 0.85, 23.012], [7.99, 2.598, 24.116], [8.887, 6.206, 19.007], [7.99, 6.099, 24.118], [2.739, 6.094, 24.121], [0.075, 7.849, 23.012], [3.883, 7.846, 24.543], [4.427, 9.675, 19.924], [3.888, 4.344, 24.545], [7.635, 9.886, 16.354], [5.324, 7.846, 23.015], [2.998, 8.154, 20.149], [4.212, 6.096, 22.732], [1.93, 1.859, 13.904], [1.442, 7.846, 24.488], [0.079, 4.349, 23.016], [3.353, 4.207, 17.009], [7.578, 9.986, 20.655], [9.134, 0.846, 24.537], [9.461, 9.6, 22.72], [0.035, 0.694, 20.817], [3.882, 0.841, 24.539], [1.492, 2.606, 22.532], [6.287, 6.389, 19.025], [10.436, 10.316, 15.678], [8.063, 3.927, 20.299], [9.686, 5.474, 17.288], [5.329, 4.348, 23.02], [1.019, 6.05, 18.204], [9.91, 2.551, 19.679], [8.68, 7.192, 16.682], [4.215, 2.599, 22.732], [1.488, 9.597, 22.529], [9.138, 4.347, 24.539], [5.324, 0.846, 23.013], [4.111, 9.855, 17.963], [7.493, 7.827, 18.15], [1.445, 4.349, 24.494], [6.692, 9.715, 18.873], [9.462, 6.099, 22.729], [0.859, 5.517, 12.802], [2.005, 1.46, 16.064], [4.382, 9.832, 15.154], [8.258, 4.785, 15.83], [3.018, 7.072, 15.659], [7.192, 1.203, 17.424], [9.637, 3.702, 18.087], [3.656, 2.082, 17.526], [1.307, 2.022, 18.593], [4.469, 4.31, 13.205], [8.216, 1.964, 15.455], [7.371, 6.806, 14.808], [8.787, 10.086, 14.9], [5.375, 7.983, 20.925], [0.652, 0.702, 17.36], [1.691, 0.003, 13.323], [8.317, 3.519, 14.481], [2.521, 5.816, 16.945], [5.314, 6.623, 13.464], [10.407, 3.398, 14.161], [2.837, 5.259, 20.182], [1.058, 9.69, 18.341], [3.943, 1.772, 13.89], [0.764, 5.397, 15.686]]}, "structure_after_r2SCAN": {"cell_angstrom": [10.5, 10.5, 30.0], "elements": "O O Si O O Si O Si Si O O O Si O O O O O O O O O O Si O O O O O Si Si O Si Si O O O O Si O O O O Si Si O Si Si Si O O Si Si O Si O O O Si O O O Si O Si O O Si O O O Si O O Hf O O O Hf O Hf O O O O O O Hf O O Hf O O O O O Hf O Hf O Hf O Hf O Hf Hf O Hf Hf Hf O Hf O O Hf O O Hf O Hf O Hf O O O O O O O O Hf Hf O Hf O O O O Hf O Hf O O O O O O O O Dy O Dy O Dy O Dy Nb O Nb O Nb Nb O O O O O O", "tags": "101110010000011110111100011001100101111000100010100000101101001000011010121221211211122112111121122211222212222121212122112212211112111222211212111111111111111111111111", "positions_angstrom": [[5.123, 7.864, 10.862], [4.267, 9.809, 9.063], [2.618, 2.869, 10.711], [9.431, 6.712, 10.789], [1.619, 2.544, 11.937], [1.011, 0.326, 7.016], [6.202, 9.382, 7.142], [2.193, 9.321, 12.331], [4.406, 6.244, 7.484], [1.91, 1.123, 5.914], [3.037, 5.492, 7.875], [6.726, 3.792, 5.455], [10.164, 8.204, 6.903], [1.264, 6.657, 10.17], [3.677, 8.785, 12.745], [7.075, 9.444, 11.501], [8.598, 4.105, 11.339], [7.624, 4.59, 7.873], [8.721, 0.534, 12.905], [6.612, 3.854, 13.606], [3.919, 3.645, 11.238], [3.083, 1.449, 10.056], [8.337, 10.475, 8.133], [10.288, 6.881, 9.444], [7.386, 8.302, 9.182], [1.87, 3.811, 9.597], [2.196, 9.623, 10.745], [5.408, 3.419, 7.736], [9.9, 5.67, 8.438], [7.236, 0.363, 12.276], [4.398, 7.432, 12.258], [10.489, 1.35, 7.721], [3.357, 1.663, 6.441], [1.575, 6.621, 11.761], [8.288, 2.269, 6.801], [8.608, 5.713, 13.264], [3.197, 6.323, 11.974], [1.21, 8.037, 12.466], [6.717, 8.068, 10.659], [9.252, 4.658, 5.951], [2.946, 2.609, 7.722], [0.332, 9.541, 6.29], [6.258, 0.47, 13.596], [2.288, 4.052, 8.05], [7.985, 3.82, 6.483], [8.599, 2.178, 9.437], [7.753, 2.905, 10.598], [4.647, 9.438, 7.522], [2.85, 10.456, 9.548], [0.233, 6.815, 6.268], [1.908, 10.267, 8.24], [6.268, 4.406, 8.726], [8.918, 1.454, 8.039], [4.84, 5.424, 6.119], [0.924, 4.726, 14.064], [10.433, 8.205, 8.517], [2.42, 4.089, 14.118], [6.466, 3.767, 10.143], [7.622, 9.087, 7.796], [7.133, 6.598, 11.286], [4.16, 0.255, 6.669], [5.475, 5.844, 8.693], [8.472, 5.741, 11.66], [4.175, 7.852, 7.275], [10.364, 5.351, 6.906], [8.543, 8.26, 6.743], [1.026, 4.237, 7.049], [4.953, 0.96, 14.498], [5.317, 1.712, 15.891], [4.233, 2.712, 5.525], [7.05, 1.711, 11.416], [5.255, 3.833, 6.14], [3.778, 7.105, 17.714], [6.733, 1.331, 24.117], [0.894, 6.445, 19.94], [6.736, 4.831, 24.127], [1.482, 1.329, 24.118], [5.59, 2.796, 18.333], [2.777, 10.072, 23.749], [8.146, 8.696, 19.651], [4.352, 6.826, 19.668], [9.503, 3.079, 22.358], [3.019, 0.867, 19.72], [5.711, 1.162, 20.586], [8.394, 8.681, 14.145], [9.174, 8.331, 24.17], [6.781, 6.578, 22.166], [6.408, 3.227, 20.063], [5.489, 5.079, 20.477], [6.778, 10.081, 22.16], [1.445, 10.089, 20.02], [8.049, 1.915, 19.718], [9.374, 1.396, 17.686], [0.396, 8.34, 20.55], [6.782, 3.087, 22.164], [5.964, 8.059, 16.167], [4.121, 8.68, 16.177], [1.53, 6.575, 22.166], [2.78, 3.075, 23.751], [6.734, 8.332, 24.119], [7.66, 6.404, 20.108], [0.177, 4.65, 20.495], [8.029, 10.078, 23.744], [4.25, 10.074, 22.358], [0.116, 1.329, 22.644], [8.03, 3.077, 23.748], [9.347, 6.475, 19.024], [8.03, 6.578, 23.751], [2.778, 6.573, 23.753], [0.115, 8.328, 22.645], [3.923, 8.325, 24.176], [4.497, 10.101, 19.57], [3.928, 4.823, 24.178], [7.721, 10.124, 16.353], [5.364, 8.325, 22.648], [3.057, 8.658, 19.88], [4.252, 6.575, 22.365], [1.933, 1.917, 13.786], [1.481, 8.325, 24.121], [0.118, 4.828, 22.648], [3.344, 4.367, 16.828], [7.599, 10.493, 20.289], [9.174, 1.325, 24.169], [9.501, 10.079, 22.352], [0.072, 1.135, 20.478], [3.922, 1.32, 24.171], [1.532, 3.085, 22.164], [6.415, 6.863, 18.648], [10.419, 10.648, 15.362], [8.001, 4.443, 19.982], [9.699, 5.783, 17.095], [5.369, 4.827, 22.652], [1.053, 6.414, 17.842], [9.939, 2.964, 19.438], [8.548, 7.377, 16.56], [4.254, 3.078, 22.364], [1.528, 10.076, 22.162], [9.178, 4.826, 24.172], [5.364, 1.325, 22.646], [4.092, 10.044, 17.623], [7.345, 8.5, 17.66], [1.485, 4.828, 24.126], [6.515, 10.305, 18.608], [9.502, 6.578, 22.362], [0.793, 5.527, 12.661], [2.034, 1.684, 15.886], [4.171, 10.114, 14.875], [8.154, 4.952, 15.69], [3.005, 7.153, 15.31], [7.155, 1.616, 17.189], [9.545, 3.993, 17.798], [3.555, 2.254, 17.492], [1.222, 2.399, 18.278], [4.431, 4.333, 13.082], [8.172, 2.052, 15.161], [7.274, 6.924, 14.634], [8.726, 10.371, 14.722], [5.459, 8.41, 20.559], [0.572, 1.024, 17.089], [1.753, 0.046, 13.241], [8.292, 3.725, 14.322], [2.548, 5.985, 16.677], [5.32, 6.662, 13.356], [10.361, 3.47, 14.058], [2.748, 5.782, 19.81], [1.018, 10.004, 18.03], [3.977, 1.978, 13.655], [0.71, 5.534, 15.5]]}, "notes_on_the_results": {"known_limit": "Where our DFT code holds a lanthanide's 4f shell in the core, it uses pslibrary's PAW files with an added f projector. That projector was set by agreement with VASP, so a repeat in VASP isn't wholly independent. "}, "run_times": ["melt and quench of 2 cells with the learned potential PET-MAD, 64 runs (168 atoms): 1,987 to 5,715 s each on 4 vCPUs (AMD EPYC, Intel Xeon).", "r²SCAN relaxation in our DFT code, 127 runs (168 atoms): 121 to 622 s each on 16 vCPUs (AMD EPYC, Intel Xeon).", "HSE06 single point in our DFT code, 4 runs (168 atoms): 424 to 1,151 s each on 16 vCPUs (AMD EPYC, Intel Xeon)."]}